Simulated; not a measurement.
{"formula": "LaHfSb", "space_group": "I4/mmm", "property": "relaxed structure and formation energy", "method": {"name": "r²SCAN+rVV10", "program": "dft", "known_error": "On compounds with a large volume per atom in our tests, it missed measured formation enthalpies by 0.06 eV per atom and volumes by 1.7% on average. Its competing phases and elements may have used any of our builds. Put on one zero, their energies agreed within 0.13 meV per atom in nine of ten, but about one magnetic run in fifty ended in another state."}, "notes": ["A learned potential took the relaxation's first steps, and DFT finished it. No distortion of lower symmetry was looked for, except any that an order of spins or orbitals brings, so the crystal may be unstable against one.", "The values with spin–orbit coupling rest on a further run, with no atom moved and the spins started along c. All the others leave it out.", "The hull is built from a list of measured and predicted phases of these elements, in the same method. Most of those were relaxed by a learned potential and then loosely by DFT, which in a few left the potential's cell as it was.", "In our tests the cohesive energies of 22 transition metals missed by 0.4 eV per atom on average, and a compound carries its elements' errors in proportion.", "The states at the Fermi level are averaged over about 0.1 eV.", "The formation energy is relative to double hcp La, hcp Hf and rhombohedral Sb.", "Our list of phases has no other structure of this formula, so none was compared.", "r²SCAN+rVV10 can give a metal moments that are too large, or that the real one lacks, and can choose the wrong order."], "caution": "Some of these results are doubtful; see the notes after them.", "structure": {"cell": {"a": 4.344, "c": 17.514}, "sites": [["La", "4e", 0, 0, 0.178], ["Hf", "4c", 0, 0.5, 0], ["Sb", "4e", 0, 0, 0.3806]], "relaxed_in": "r²SCAN+rVV10", "before_relaxation": {"source": "a calculated one from the Alexandria database", "space_group": "I4/mmm", "cell": {"a": 4.378, "c": 17.407}, "sites": [["La", "4e", 0, 0, 0.1766], ["Hf", "4c", 0, 0.5, 0], ["Sb", "4e", 0, 0, 0.3786]]}}, "values": {"formation_energy_eV_per_atom": -0.842, "energy_above_hull_meV_per_atom": 171, "cohesive_energy_eV_per_atom": 5.41, "band_gap_eV": 0.0, "states_at_fermi_level_per_eV_per_atom": 0.76, "unenhanced_sommerfeld_coefficient_mJ_per_K2_per_mol_of_atoms": 1.78, "density_g_per_cm3": 8.82, "volume_Å3_per_atom": 27.55, "magnetic_order": "antiferromagnetic", "kind_of_order_is_decided_in_this_method": false, "net_moment_μB_per_formula_unit": 0.0, "formation_energy_with_spin_orbit_eV_per_atom": -0.842, "band_gap_with_spin_orbit_eV": 0.0, "states_at_fermi_level_with_spin_orbit_per_eV_per_atom": 0.75, "dimensions_of_bonding": 3, "is_polar": false, "nearest_neighbours_Å": {"Hf–Sb": 3.02, "La–Sb": 3.24}, "neighbours": {"La": "5 Sb (4 at 3.24 and 1 at 3.55 Å), 4 Hf at 3.80 Å and 4 La at 3.98 Å", "Hf": "4 Sb at 3.02 Å, 4 Hf at 3.07 Å and 4 La at 3.80 Å", "Sb": "4 Hf at 3.02 Å and 5 La (4 at 3.24 and 1 at 3.55 Å)"}, "lowest_mixture_of_other_formulas": [{"formula": "LaSb", "space_group": "Fm-3m", "share_of_atoms": 0.667, "formation_energy_eV_per_atom": -1.52, "structure_is_from": "the Materials Project"}, {"formula": "Hf", "share_of_atoms": 0.333}], "energy_above_that_mixture_meV_per_atom": 171}, "notes_on_the_results": {"notes": ["The magnetic order is undecided, since the lowest states are too close to rank with confidence."]}, "run_times": {"relaxation_and_ground_state": ["The learned potential PET-MAD, first guess at the structure, which DFT may not use (6 atoms): 15 s on 4 vCPUs (Intel Xeon).", "r²SCAN+rVV10 single point, 8 runs: from 9 s (6 atoms, 243 k-points, light settings) to 37 s (12 atoms, 100 k-points, spin-polarised, light settings) on 4 vCPUs (Intel Xeon), summing to 2.8 min.", "r²SCAN+rVV10 single point, 5 runs (12 atoms, spin-polarised): from 14 s to 79 s (both of those: 100 k-points, light settings) on 16 vCPUs (Intel Xeon), summing to 3.0 min.", "r²SCAN+rVV10 relaxation (6 atoms, 243 k-points, spin-polarised, 7 steps): 17 s on 16 vCPUs (Intel Xeon).", "r²SCAN+rVV10 single point with band energies (12 atoms, 256 k-points, bands at 100 k-points, spin-polarised): 40 s on 16 vCPUs (Intel Xeon).", "r²SCAN+rVV10 single point with density of states (12 atoms, 98 k-points, 784-point k-mesh for the density of states, spin-polarised): 25 s on 16 vCPUs (Intel Xeon).", "r²SCAN+rVV10+SOC single point with density of states (12 atoms, 98 k-points, 784-point k-mesh for the density of states): 95 s on 16 vCPUs (Intel Xeon).", "Together these used 1.8 vCPU-hours."]}}